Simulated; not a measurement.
{"material": "amorphous Al₂Sr₂O₅ on GaN", "family": "amorphous insulators on GaN and silicon carbide", "design": {"channel": "GaN", "host": "Al", "guest": "Sr", "share": 0.5, "nitrogen": 0}, "what": "one periodic stack of amorphous Al₂Sr₂O₅ and GaN(0001), with two interfaces", "formula": "Al26Ga120Sr26H18N120O74", "method": "Quenched from the melt with the learned potential PET-MAD, and partly relaxed in r²SCAN with the channel's inner planes held. The barriers use this stack's line-up, HSE06 edges for the channel, and dielectric-dependent PBE0 edges for the vibrating glass. The channel is two mirrored halves, whose backs are capped with hydrogen and face each other across a gap.", "check_against_measurements": {"summary": "Barriers for holes were compared with 18 photoemission values from three groups, mostly of simple oxides on GaN. A change of insulator within one group's values was 0.63 eV off, against 1.03 eV for predicting no change, but among the metal oxides alone it was hardly better than predicting no change. Barriers for electrons failed the same check (1.6 eV off, no better than no change), and oxynitrides, the interface's own dipole and the other properties are unchecked.", "properties": {"barrier for holes": {"bar": "missed, with an error in a change of 0.63 eV, where 0.5 was allowed and predicting no change gives 1.03", "least_change_taken_as_resolved": "0.65 eV"}}, "failed": {"barrier for electrons": "an error in a change of 1.63 eV, against a bar of 0.50 and 1.60 for predicting no change"}}, "known_limit": "Against 12 measured cases on GaN and SiC, ten of this method's conduction edges were within about 0.8 eV, as often high as low. MgO's was about 3 eV too low, and that of an oxide of Al and Ti 1.5 eV too high. So a change in the barrier for electrons between insulators was no better than predicting none.", "caveats": ["By our own rule, a cell is partly crystallised if its cations' strongest Bragg peak is over half a perfect crystal's. Glassy ones have 0.15 to 0.4 of it, and some lie between.", "The hybrid's gaps of these glasses can miss those of real films by about 2 eV either way. Silica's is 9.9 eV against a measured 8.9 (Afanas'ev and Stesmans, 2000), and MgO's barriers on GaN are 2.3 eV for holes and 0.1 for electrons, against a measured 1.2 and 2.8 (Supardan and colleagues, 2019)."], "against_photoemission": "This very pair wasn't compared. In the check's Al₂O₃ on GaN, the insulator's conduction edge over the channel's valence edge is 0.13 eV above the median of 3 series of measurements (whose values span 0.8 eV), and the barrier for holes is within 0.1 eV of the median of 2 series of measurements (whose values span 0.8 eV). In the check's Al₀.₆₄Ti₀.₃₆O₁.₆₈ on GaN, the insulator's conduction edge over the channel's valence edge is 1.55 eV above one group's measured value, and the barrier for holes is 0.66 eV above one group's measured value. This design may miss by another amount.", "quench_ps": 13.8, "partly_crystallised": false, "strongest_bragg_peak_of_the_cations": 0.178, "barriers_ev": {"electrons": 1.16, "holes": 1.831}, "r2scan_gap_at_one_k_point_ev": 2.216, "largest_force_left_ev_angstrom": 0.065, "structure_from_learned_potential": {"lattice_angstrom": [[9.567, 5.524, 0.0], [-9.567, 5.524, 0.0], [0.0, 0.0, 49.32]], "sites_fractional": [["Ga", 0.003, 0.5036, 0.5708], ["Ga", 0.1717, 0.8371, 0.5724], ["Ga", 0.0013, 0.0003, 0.5671], ["Ga", 0.1674, 0.3329, 0.5709], ["Ga", 0.3342, 0.6685, 0.571], ["Ga", 0.336, 0.1712, 0.5669], ["Ga", 0.499, 0.4976, 0.5701], ["Ga", 0.6662, 0.833, 0.567], ["Ga", 0.5048, 0.0019, 0.5668], ["Ga", 0.6672, 0.3351, 0.5717], ["Ga", 0.8361, 0.6694, 0.569], ["Ga", 0.8342, 0.1675, 0.5602], ["N", 0.1697, 0.6694, 0.557], ["N", 0.3366, 0.0022, 0.556], ["N", 0.1668, 0.1695, 0.5548], ["N", 0.3325, 0.5001, 0.5575], ["N", 0.4998, 0.8313, 0.555], ["N", 0.5046, 0.3372, 0.5558], ["N", 0.6666, 0.6662, 0.5559], ["N", 0.8319, 0.9985, 0.5546], ["N", 0.6693, 0.1714, 0.5546], ["N", 0.8345, 0.501, 0.557], ["N", 0.0039, 0.8343, 0.5562], ["N", 0.0031, 0.3352, 0.5563], ["Ga", 0.1676, 0.6679, 0.5174], ["Ga", 0.3323, 0.9994, 0.5165], ["Ga", 0.1671, 0.1679, 0.516], ["Ga", 0.3336, 0.5006, 0.5173], ["Ga", 0.4991, 0.832, 0.5159], ["Ga", 0.5013, 0.3345, 0.5165], ["Ga", 0.6665, 0.6654, 0.5164], ["Ga", 0.8332, 0.9978, 0.5147], ["Ga", 0.6648, 0.1679, 0.5151], ["Ga", 0.8333, 0.4997, 0.5173], ["Ga", 0.0012, 0.8326, 0.5167], ["Ga", 0.0036, 0.3368, 0.5158], ["N", 0.0, 0.5, 0.5033], ["N", 0.1667, 0.8333, 0.5033], ["N", 0.0, 0.0, 0.5033], ["N", 0.1667, 0.3333, 0.5033], ["N", 0.3333, 0.6667, 0.5033], ["N", 0.3333, 0.1667, 0.5033], ["N", 0.5, 0.5, 0.5033], ["N", 0.6667, 0.8333, 0.5033], ["N", 0.5, 0.0, 0.5033], ["N", 0.6667, 0.3333, 0.5033], ["N", 0.8333, 0.6667, 0.5033], ["N", 0.8333, 0.1667, 0.5033], ["Ga", 0.0, 0.5, 0.4636], ["Ga", 0.1667, 0.8333, 0.4636], ["Ga", 0.0, 0.0, 0.4636], ["Ga", 0.1667, 0.3333, 0.4636], ["Ga", 0.3333, 0.6667, 0.4636], ["Ga", 0.3333, 0.1667, 0.4636], ["Ga", 0.5, 0.5, 0.4636], ["Ga", 0.6667, 0.8333, 0.4636], ["Ga", 0.5, 0.0, 0.4636], ["Ga", 0.6667, 0.3333, 0.4636], ["Ga", 0.8333, 0.6667, 0.4636], ["Ga", 0.8333, 0.1667, 0.4636], ["N", 0.1667, 0.6667, 0.4506], ["N", 0.3333, 1.0, 0.4506], ["N", 0.1667, 0.1667, 0.4506], ["N", 0.3333, 0.5, 0.4506], ["N", 0.5, 0.8333, 0.4506], ["N", 0.5, 0.3333, 0.4506], ["N", 0.6667, 0.6667, 0.4506], ["N", 0.8333, 1.0, 0.4506], ["N", 0.6667, 0.1667, 0.4506], ["N", 0.8333, 0.5, 0.4506], ["N", 0.0, 0.8333, 0.4506], ["N", 1.0, 0.3333, 0.4506], ["Ga", 0.1667, 0.6667, 0.4109], ["Ga", 0.3333, 1.0, 0.4109], ["Ga", 0.1667, 0.1667, 0.4109], ["Ga", 0.3333, 0.5, 0.4109], ["Ga", 0.5, 0.8333, 0.4109], ["Ga", 0.5, 0.3333, 0.4109], ["Ga", 0.6667, 0.6667, 0.4109], ["Ga", 0.8333, 1.0, 0.4109], ["Ga", 0.6667, 0.1667, 0.4109], ["Ga", 0.8333, 0.5, 0.4109], ["Ga", 0.0, 0.8333, 0.4109], ["Ga", 1.0, 0.3333, 0.4109], ["N", 0.0, 0.5, 0.3979], ["N", 0.1667, 0.8333, 0.3979], ["N", 0.0, 0.0, 0.3979], ["N", 0.1667, 0.3333, 0.3979], ["N", 0.3333, 0.6667, 0.3979], ["N", 0.3333, 0.1667, 0.3979], ["N", 0.5, 0.5, 0.3979], ["N", 0.6667, 0.8333, 0.3979], ["N", 0.5, 0.0, 0.3979], ["N", 0.6667, 0.3333, 0.3979], ["N", 0.8333, 0.6667, 0.3979], ["N", 0.8333, 0.1667, 0.3979], ["Ga", 0.0, 0.5, 0.3583], ["Ga", 0.1667, 0.8333, 0.3583], ["Ga", 0.0, 0.0, 0.3583], ["Ga", 0.1667, 0.3333, 0.3583], ["Ga", 0.3333, 0.6667, 0.3583], ["Ga", 0.3333, 0.1667, 0.3583], ["Ga", 0.5, 0.5, 0.3583], ["Ga", 0.6667, 0.8333, 0.3583], ["Ga", 0.5, 0.0, 0.3583], ["Ga", 0.6667, 0.3333, 0.3583], ["Ga", 0.8333, 0.6667, 0.3583], ["Ga", 0.8333, 0.1667, 0.3583], ["N", 0.1667, 0.6667, 0.3453], ["N", 0.3333, 1.0, 0.3453], ["N", 0.1667, 0.1667, 0.3453], ["N", 0.3333, 0.5, 0.3453], ["N", 0.5, 0.8333, 0.3453], ["N", 0.5, 0.3333, 0.3453], ["N", 0.6667, 0.6667, 0.3453], ["N", 0.8333, 1.0, 0.3453], ["N", 0.6667, 0.1667, 0.3453], ["N", 0.8333, 0.5, 0.3453], ["N", 0.0, 0.8333, 0.3453], ["N", 1.0, 0.3333, 0.3453], ["H", 0.3333, 1.0, 0.3246], ["H", 0.1667, 0.1667, 0.3246], ["H", 0.3333, 0.5, 0.3246], ["H", 0.5, 0.8333, 0.3246], ["H", 0.6667, 0.6667, 0.3246], ["H", 0.6667, 0.1667, 0.3246], ["H", 0.8333, 0.5, 0.3246], ["H", 0.0, 0.8333, 0.3246], ["H", 1.0, 0.3333, 0.3246], ["Ga", 0.9978, 0.5005, 0.0042], ["Ga", 0.1751, 0.8325, 0.0005], ["Ga", 0.9989, 0.0048, 0.0007], ["Ga", 0.1647, 0.3364, 0.0004], ["Ga", 0.3372, 0.6662, 0.0014], ["Ga", 0.3279, 0.1625, 0.0003], ["Ga", 0.4964, 0.4976, 0.9987], ["Ga", 0.6679, 0.8339, 0.9992], ["Ga", 0.5022, 0.0031, 0.9979], ["Ga", 0.6652, 0.3333, 0.9987], ["Ga", 0.8264, 0.661, 0.9993], ["Ga", 0.8329, 0.1688, 1.0], ["N", 0.1705, 0.6669, 0.0149], ["N", 0.3354, 0.0006, 0.0132], ["N", 0.1635, 0.1675, 0.0136], ["N", 0.3338, 0.4986, 0.0133], ["N", 0.5025, 0.8359, 0.0124], ["N", 0.4967, 0.3308, 0.0122], ["N", 0.6633, 0.6657, 0.0126], ["N", 0.8329, 0.0008, 0.0132], ["N", 0.6672, 0.1694, 0.0125], ["N", 0.8282, 0.4992, 0.0139], ["N", 0.0003, 0.8336, 0.01], ["N", 0.9983, 0.332, 0.014], ["Ga", 0.1679, 0.6672, 0.0536], ["Ga", 0.3345, 0.0003, 0.0525], ["Ga", 0.1667, 0.167, 0.0528], ["Ga", 0.3339, 0.4997, 0.0527], ["Ga", 0.5008, 0.8344, 0.0521], ["Ga", 0.5, 0.3333, 0.052], ["Ga", 0.6659, 0.6665, 0.0522], ["Ga", 0.833, 0.0001, 0.0526], ["Ga", 0.6665, 0.1672, 0.052], ["Ga", 0.8315, 0.4995, 0.053], ["Ga", 0.0001, 0.8331, 0.0518], ["Ga", 0.9998, 0.3322, 0.0531], ["N", 0.0, 0.5, 0.0656], ["N", 0.1667, 0.8333, 0.0656], ["N", 0.0, 0.0, 0.0656], ["N", 0.1667, 0.3333, 0.0656], ["N", 0.3333, 0.6667, 0.0656], ["N", 0.3333, 0.1667, 0.0656], ["N", 0.5, 0.5, 0.0656], ["N", 0.6667, 0.8333, 0.0656], ["N", 0.5, 0.0, 0.0656], ["N", 0.6667, 0.3333, 0.0656], ["N", 0.8333, 0.6667, 0.0656], ["N", 0.8333, 0.1667, 0.0656], ["Ga", 0.0, 0.5, 0.1053], ["Ga", 0.1667, 0.8333, 0.1053], ["Ga", 0.0, 0.0, 0.1053], ["Ga", 0.1667, 0.3333, 0.1053], ["Ga", 0.3333, 0.6667, 0.1053], ["Ga", 0.3333, 0.1667, 0.1053], ["Ga", 0.5, 0.5, 0.1053], ["Ga", 0.6667, 0.8333, 0.1053], ["Ga", 0.5, 0.0, 0.1053], ["Ga", 0.6667, 0.3333, 0.1053], ["Ga", 0.8333, 0.6667, 0.1053], ["Ga", 0.8333, 0.1667, 0.1053], ["N", 0.1667, 0.6667, 0.1183], ["N", 0.3333, 1.0, 0.1183], ["N", 0.1667, 0.1667, 0.1183], ["N", 0.3333, 0.5, 0.1183], ["N", 0.5, 0.8333, 0.1183], ["N", 0.5, 0.3333, 0.1183], ["N", 0.6667, 0.6667, 0.1183], ["N", 0.8333, 1.0, 0.1183], ["N", 0.6667, 0.1667, 0.1183], ["N", 0.8333, 0.5, 0.1183], ["N", 0.0, 0.8333, 0.1183], ["N", 1.0, 0.3333, 0.1183], ["Ga", 0.1667, 0.6667, 0.158], ["Ga", 0.3333, 1.0, 0.158], ["Ga", 0.1667, 0.1667, 0.158], ["Ga", 0.3333, 0.5, 0.158], ["Ga", 0.5, 0.8333, 0.158], ["Ga", 0.5, 0.3333, 0.158], ["Ga", 0.6667, 0.6667, 0.158], ["Ga", 0.8333, 1.0, 0.158], ["Ga", 0.6667, 0.1667, 0.158], ["Ga", 0.8333, 0.5, 0.158], ["Ga", 0.0, 0.8333, 0.158], ["Ga", 1.0, 0.3333, 0.158], ["N", 0.0, 0.5, 0.171], ["N", 0.1667, 0.8333, 0.171], ["N", 0.0, 0.0, 0.171], ["N", 0.1667, 0.3333, 0.171], ["N", 0.3333, 0.6667, 0.171], ["N", 0.3333, 0.1667, 0.171], ["N", 0.5, 0.5, 0.171], ["N", 0.6667, 0.8333, 0.171], ["N", 0.5, 0.0, 0.171], ["N", 0.6667, 0.3333, 0.171], ["N", 0.8333, 0.6667, 0.171], ["N", 0.8333, 0.1667, 0.171], ["Ga", 0.0, 0.5, 0.2106], ["Ga", 0.1667, 0.8333, 0.2106], ["Ga", 0.0, 0.0, 0.2106], ["Ga", 0.1667, 0.3333, 0.2106], ["Ga", 0.3333, 0.6667, 0.2106], ["Ga", 0.3333, 0.1667, 0.2106], ["Ga", 0.5, 0.5, 0.2106], ["Ga", 0.6667, 0.8333, 0.2106], ["Ga", 0.5, 0.0, 0.2106], ["Ga", 0.6667, 0.3333, 0.2106], ["Ga", 0.8333, 0.6667, 0.2106], ["Ga", 0.8333, 0.1667, 0.2106], ["N", 0.1667, 0.6667, 0.2236], ["N", 0.3333, 1.0, 0.2236], ["N", 0.1667, 0.1667, 0.2236], ["N", 0.3333, 0.5, 0.2236], ["N", 0.5, 0.8333, 0.2236], ["N", 0.5, 0.3333, 0.2236], ["N", 0.6667, 0.6667, 0.2236], ["N", 0.8333, 1.0, 0.2236], ["N", 0.6667, 0.1667, 0.2236], ["N", 0.8333, 0.5, 0.2236], ["N", 0.0, 0.8333, 0.2236], ["N", 1.0, 0.3333, 0.2236], ["H", 0.3333, 1.0, 0.2443], ["H", 0.1667, 0.1667, 0.2443], ["H", 0.3333, 0.5, 0.2443], ["H", 0.5, 0.8333, 0.2443], ["H", 0.6667, 0.6667, 0.2443], ["H", 0.6667, 0.1667, 0.2443], ["H", 0.8333, 0.5, 0.2443], ["H", 0.0, 0.8333, 0.2443], ["H", 1.0, 0.3333, 0.2443], ["Sr", 0.6116, 0.4091, 0.6465], ["O", 0.3559, 0.5938, 0.6867], ["Sr", 0.0097, 0.8267, 0.9443], ["O", 0.3929, 0.3674, 0.828], ["O", 0.1544, 0.0904, 0.6479], ["O", 0.9184, 0.511, 0.7548], ["Sr", 0.993, 0.6566, 0.6335], ["Sr", 0.855, 0.6569, 0.7851], ["O", 0.162, 0.4716, 0.8746], ["O", 0.5077, 0.0137, 0.9615], ["O", 0.7911, 0.0024, 0.9127], ["O", 0.2028, 0.5803, 0.7586], ["O", 0.0766, 0.025, 0.8033], ["O", 0.9947, 0.0309, 0.9584], ["O", 0.4973, 0.6797, 0.7491], ["Al", 0.2104, 0.6328, 0.89], ["O", 0.655, 0.4448, 0.8003], ["O", 0.3989, 0.86, 0.774], ["Sr", 0.6229, 0.7524, 0.6978], ["O", 0.627, 0.6229, 0.8407], ["O", 0.9201, 0.1986, 0.8554], ["Al", 0.4571, 0.1822, 0.6959], ["O", 0.4079, 0.2993, 0.6788], ["O", 0.3701, 0.6907, 0.6082], ["O", 0.1365, 0.5866, 0.9217], ["Sr", 0.0123, 0.0903, 0.8881], ["O", 0.0501, 0.0901, 0.7504], ["Al", 0.6648, 0.6717, 0.6177], ["Sr", 0.6001, 0.0483, 0.7471], ["Sr", 0.8617, 0.0326, 0.8139], ["O", 0.5027, 0.4937, 0.9611], ["Al", 0.5774, 0.4491, 0.8306], ["Sr", 0.3202, 0.7837, 0.6902], ["O", 0.6556, 0.3074, 0.6078], ["Sr", 0.3578, 0.7861, 0.8391], ["Al", 0.1777, 0.1315, 0.7757], ["O", 0.7455, 0.9403, 0.7442], ["O", 0.9993, 0.0301, 0.6031], ["Al", 0.163, 0.9016, 0.8826], ["O", 0.1455, 0.7331, 0.8707], ["O", 0.6352, 0.4836, 0.9126], ["O", 0.3212, 0.1833, 0.6034], ["Al", 0.3005, 0.4173, 0.807], ["Sr", 0.8772, 0.9323, 0.644], ["O", 0.119, 0.2361, 0.6889], ["O", 0.5375, 0.9984, 0.6028], ["O", 0.4058, 0.6212, 0.8038], ["O", 0.8981, 0.9565, 0.6922], ["O", 0.0053, 0.4922, 0.607], ["O", 0.7685, 0.7003, 0.7409], ["O", 0.6923, 0.8577, 0.9622], ["Al", 0.109, 0.9209, 0.8258], ["O", 0.3919, 0.7384, 0.8901], ["O", 0.1815, 0.8464, 0.609], ["O", 0.3092, 0.0836, 0.7696], ["O", 0.0931, 0.666, 0.711], ["Sr", 0.7591, 0.7099, 0.8826], ["O", 0.2826, 0.1341, 0.964], ["Al", 0.2257, 0.166, 0.679], ["Sr", 0.838, 0.4086, 0.7089], ["Sr", 0.686, 0.0739, 0.8751], ["Sr", 0.8792, 0.3541, 0.9348], ["O", 0.8213, 0.6835, 0.6065], ["O", 0.5886, 0.358, 0.859], ["Sr", 0.3262, 0.5029, 0.6402], ["O", 0.6663, 0.3531, 0.961], ["O", 0.674, 0.6804, 0.6527], ["Al", 0.6961, 0.4056, 0.8874], ["Sr", 0.3491, 0.2273, 0.8703], ["Sr", 0.2388, 0.4316, 0.7216], ["O", 0.3297, 0.0122, 0.895], ["O", 0.0082, 0.5158, 0.9679], ["O", 0.6627, 0.8263, 0.6062], ["O", 0.2715, 0.0514, 0.6975], ["O", 0.6134, 0.8775, 0.8365], ["O", 0.2485, 0.899, 0.8151], ["O", 0.1147, 0.7933, 0.7631], ["O", 0.5217, 0.8884, 0.652], ["O", 0.9048, 0.2109, 0.7214], ["O", 0.8362, 0.4543, 0.6616], ["Al", 0.0873, 0.6409, 0.7458], ["O", 0.8035, 0.6446, 0.9618], ["Al", 0.1658, 0.643, 0.9549], ["Sr", 0.3801, 0.0446, 0.6293], ["O", 0.5488, 0.1482, 0.6694], ["Al", 0.5182, 0.8479, 0.6178], ["Al", 0.3762, 0.6891, 0.7707], ["O", 0.2788, 0.323, 0.7758], ["Al", 0.9784, 0.6231, 0.8527], ["O", 0.1696, 0.327, 0.9633], ["Al", 0.9322, 0.1297, 0.6928], ["Al", 0.825, 0.0134, 0.9482], ["Al", 0.6804, 0.7728, 0.7572], ["Al", 0.6188, 0.0345, 0.6739], ["O", 0.3253, 0.6515, 0.9635], ["Sr", 0.3251, 0.4803, 0.9293], ["O", 0.8049, 0.1164, 0.6674], ["O", 0.6906, 0.2582, 0.9011], ["Sr", 0.5007, 0.8421, 0.9348], ["O", 0.1495, 0.0102, 0.8567], ["O", 0.7103, 0.7845, 0.7925], ["Sr", 0.8393, 0.2925, 0.6305], ["O", 0.5552, 0.9457, 0.7043], ["Sr", 0.5063, 0.3328, 0.7638], ["Sr", 0.4663, 0.1565, 0.9337], ["Sr", 0.0204, 0.8812, 0.7231], ["Al", 0.162, 0.1578, 0.6156], ["Al", 0.271, 0.9128, 0.7797], ["O", 0.8529, 0.5549, 0.8782], ["O", 0.5171, 0.5165, 0.6078], ["Al", 0.5904, 0.726, 0.8193], ["O", 0.2135, 0.2267, 0.9153], ["O", 0.9661, 0.7492, 0.8323], ["Al", 0.8974, 0.1025, 0.7491], ["O", 0.8474, 0.162, 0.7776], ["O", 0.1653, 0.3169, 0.6087], ["O", 0.8389, 0.1634, 0.9628], ["O", 0.5701, 0.2442, 0.7239], ["O", 0.0035, 0.8632, 0.8983], ["Al", 0.1674, 0.1804, 0.9497], ["Sr", 0.9734, 0.3995, 0.7889], ["Al", 0.0476, 0.3778, 0.8483], ["O", 0.985, 0.489, 0.8353], ["O", 0.1886, 0.8063, 0.9637], ["O", 0.1358, 0.3705, 0.8189], ["Al", 0.6543, 0.4987, 0.9486]]}, "structure_after_r2scan": {"lattice_angstrom": [[9.567, 5.524, 0.0], [-9.567, 5.524, 0.0], [0.0, 0.0, 49.32]], "sites_fractional": [["Ga", 0.002, 0.5019, 0.5709], ["Ga", 0.1697, 0.8356, 0.5721], ["Ga", 0.0008, 0.0007, 0.5673], ["Ga", 0.1673, 0.333, 0.5707], ["Ga", 0.3337, 0.6686, 0.5706], ["Ga", 0.3358, 0.1704, 0.5671], ["Ga", 0.4982, 0.4976, 0.5699], ["Ga", 0.6652, 0.8332, 0.5671], ["Ga", 0.5041, 0.0027, 0.5672], ["Ga", 0.6672, 0.3363, 0.5717], ["Ga", 0.835, 0.6697, 0.5688], ["Ga", 0.8341, 0.1675, 0.5605], ["N", 0.1685, 0.6684, 0.557], ["N", 0.3355, 0.0013, 0.5561], ["N", 0.1669, 0.1694, 0.5548], ["N", 0.3323, 0.5005, 0.5573], ["N", 0.4998, 0.8326, 0.5551], ["N", 0.5038, 0.3369, 0.5558], ["N", 0.6655, 0.6666, 0.5559], ["N", 0.8313, 0.9982, 0.5548], ["N", 0.6689, 0.1717, 0.555], ["N", 0.8345, 0.5018, 0.5569], ["N", 0.0029, 0.8347, 0.5562], ["N", 0.0032, 0.3349, 0.5561], ["Ga", 0.1673, 0.6676, 0.5174], ["Ga", 0.3322, 0.9992, 0.5166], ["Ga", 0.1671, 0.1679, 0.516], ["Ga", 0.3335, 0.5004, 0.5172], ["Ga", 0.499, 0.8323, 0.516], ["Ga", 0.5011, 0.3345, 0.5166], ["Ga", 0.6664, 0.6656, 0.5164], ["Ga", 0.8331, 0.9978, 0.5149], ["Ga", 0.6647, 0.1679, 0.5154], ["Ga", 0.8333, 0.5, 0.5173], ["Ga", 0.0011, 0.8327, 0.5167], ["Ga", 0.0036, 0.3367, 0.5158], ["N", 0.0, 0.5, 0.5033], ["N", 0.1667, 0.8333, 0.5033], ["N", 0.0, 0.0, 0.5033], ["N", 0.1667, 0.3333, 0.5033], ["N", 0.3333, 0.6667, 0.5033], ["N", 0.3333, 0.1667, 0.5033], ["N", 0.5, 0.5, 0.5033], ["N", 0.6667, 0.8333, 0.5033], ["N", 0.5, 0.0, 0.5033], ["N", 0.6667, 0.3333, 0.5033], ["N", 0.8333, 0.6667, 0.5033], ["N", 0.8333, 0.1667, 0.5033], ["Ga", 0.0, 0.5, 0.4636], ["Ga", 0.1667, 0.8333, 0.4636], ["Ga", 0.0, 0.0, 0.4636], ["Ga", 0.1667, 0.3333, 0.4636], ["Ga", 0.3333, 0.6667, 0.4636], ["Ga", 0.3333, 0.1667, 0.4636], ["Ga", 0.5, 0.5, 0.4636], ["Ga", 0.6667, 0.8333, 0.4636], ["Ga", 0.5, 0.0, 0.4636], ["Ga", 0.6667, 0.3333, 0.4636], ["Ga", 0.8333, 0.6667, 0.4636], ["Ga", 0.8333, 0.1667, 0.4636], ["N", 0.1667, 0.6667, 0.4506], ["N", 0.3333, 1.0, 0.4506], ["N", 0.1667, 0.1667, 0.4506], ["N", 0.3333, 0.5, 0.4506], ["N", 0.5, 0.8333, 0.4506], ["N", 0.5, 0.3333, 0.4506], ["N", 0.6667, 0.6667, 0.4506], ["N", 0.8333, 1.0, 0.4506], ["N", 0.6667, 0.1667, 0.4506], ["N", 0.8333, 0.5, 0.4506], ["N", 0.0, 0.8333, 0.4506], ["N", 1.0, 0.3333, 0.4506], ["Ga", 0.1667, 0.6667, 0.4109], ["Ga", 0.3333, 1.0, 0.4109], ["Ga", 0.1667, 0.1667, 0.4109], ["Ga", 0.3333, 0.5, 0.4109], ["Ga", 0.5, 0.8333, 0.4109], ["Ga", 0.5, 0.3333, 0.4109], ["Ga", 0.6667, 0.6667, 0.4109], ["Ga", 0.8333, 1.0, 0.4109], ["Ga", 0.6667, 0.1667, 0.4109], ["Ga", 0.8333, 0.5, 0.4109], ["Ga", 0.0, 0.8333, 0.4109], ["Ga", 1.0, 0.3333, 0.4109], ["N", 0.0, 0.5, 0.3979], ["N", 0.1667, 0.8333, 0.3979], ["N", 0.0, 0.0, 0.3979], ["N", 0.1667, 0.3333, 0.3979], ["N", 0.3333, 0.6667, 0.3979], ["N", 0.3333, 0.1667, 0.3979], ["N", 0.5, 0.5, 0.3979], ["N", 0.6667, 0.8333, 0.3979], ["N", 0.5, 0.0, 0.3979], ["N", 0.6667, 0.3333, 0.3979], ["N", 0.8333, 0.6667, 0.3979], ["N", 0.8333, 0.1667, 0.3979], ["Ga", 0.0, 0.5, 0.3583], ["Ga", 0.1667, 0.8333, 0.3583], ["Ga", 0.0, 0.0, 0.3583], ["Ga", 0.1667, 0.3333, 0.3583], ["Ga", 0.3333, 0.6667, 0.3583], ["Ga", 0.3333, 0.1667, 0.3583], ["Ga", 0.5, 0.5, 0.3583], ["Ga", 0.6667, 0.8333, 0.3583], ["Ga", 0.5, 0.0, 0.3583], ["Ga", 0.6667, 0.3333, 0.3583], ["Ga", 0.8333, 0.6667, 0.3583], ["Ga", 0.8333, 0.1667, 0.3583], ["N", 0.1667, 0.6667, 0.3453], ["N", 0.3333, 1.0, 0.3453], ["N", 0.1667, 0.1667, 0.3453], ["N", 0.3333, 0.5, 0.3453], ["N", 0.5, 0.8333, 0.3453], ["N", 0.5, 0.3333, 0.3453], ["N", 0.6667, 0.6667, 0.3453], ["N", 0.8333, 1.0, 0.3453], ["N", 0.6667, 0.1667, 0.3453], ["N", 0.8333, 0.5, 0.3453], ["N", 0.0, 0.8333, 0.3453], ["N", 1.0, 0.3333, 0.3453], ["H", 0.3333, 1.0, 0.3246], ["H", 0.1667, 0.1667, 0.3246], ["H", 0.3333, 0.5, 0.3246], ["H", 0.5, 0.8333, 0.3246], ["H", 0.6667, 0.6667, 0.3246], ["H", 0.6667, 0.1667, 0.3246], ["H", 0.8333, 0.5, 0.3246], ["H", 0.0, 0.8333, 0.3246], ["H", 1.0, 0.3333, 0.3246], ["Ga", 0.9978, 0.4981, 0.0037], ["Ga", 0.1733, 0.8339, 0.0024], ["Ga", 0.9983, 0.0018, 0.0003], ["Ga", 0.1637, 0.3336, 0.9996], ["Ga", 0.3346, 0.6639, 0.0007], ["Ga", 0.3289, 0.1627, 0.0007], ["Ga", 0.4966, 0.4967, 0.9992], ["Ga", 0.6671, 0.832, 0.999], ["Ga", 0.5005, 0.0002, 0.9983], ["Ga", 0.6652, 0.3318, 0.9989], ["Ga", 0.8262, 0.6599, 0.9993], ["Ga", 0.8325, 0.1668, 0.9992], ["N", 0.1696, 0.6651, 0.0149], ["N", 0.3367, 0.0018, 0.0139], ["N", 0.1628, 0.1656, 0.0133], ["N", 0.3321, 0.497, 0.0129], ["N", 0.5008, 0.8325, 0.0122], ["N", 0.4975, 0.3306, 0.0125], ["N", 0.6635, 0.6649, 0.0127], ["N", 0.8326, 0.9993, 0.0128], ["N", 0.6673, 0.1674, 0.0123], ["N", 0.8292, 0.4981, 0.0137], ["N", 0.9978, 0.8319, 0.0109], ["N", 0.9981, 0.3297, 0.0136], ["Ga", 0.1678, 0.6665, 0.0536], ["Ga", 0.335, 0.001, 0.0528], ["Ga", 0.1662, 0.1668, 0.0527], ["Ga", 0.3333, 0.4995, 0.0524], ["Ga", 0.5003, 0.8337, 0.052], ["Ga", 0.5, 0.3332, 0.0521], ["Ga", 0.6659, 0.6666, 0.0522], ["Ga", 0.833, 0.0001, 0.0524], ["Ga", 0.6667, 0.167, 0.0519], ["Ga", 0.8318, 0.4995, 0.0529], ["Ga", 0.9991, 0.833, 0.0521], ["Ga", 0.9997, 0.3318, 0.0528], ["N", 0.0, 0.5, 0.0656], ["N", 0.1667, 0.8333, 0.0656], ["N", 0.0, 0.0, 0.0656], ["N", 0.1667, 0.3333, 0.0656], ["N", 0.3333, 0.6667, 0.0656], ["N", 0.3333, 0.1667, 0.0656], ["N", 0.5, 0.5, 0.0656], ["N", 0.6667, 0.8333, 0.0656], ["N", 0.5, 0.0, 0.0656], ["N", 0.6667, 0.3333, 0.0656], ["N", 0.8333, 0.6667, 0.0656], ["N", 0.8333, 0.1667, 0.0656], ["Ga", 0.0, 0.5, 0.1053], ["Ga", 0.1667, 0.8333, 0.1053], ["Ga", 0.0, 0.0, 0.1053], ["Ga", 0.1667, 0.3333, 0.1053], ["Ga", 0.3333, 0.6667, 0.1053], ["Ga", 0.3333, 0.1667, 0.1053], ["Ga", 0.5, 0.5, 0.1053], ["Ga", 0.6667, 0.8333, 0.1053], ["Ga", 0.5, 0.0, 0.1053], ["Ga", 0.6667, 0.3333, 0.1053], ["Ga", 0.8333, 0.6667, 0.1053], ["Ga", 0.8333, 0.1667, 0.1053], ["N", 0.1667, 0.6667, 0.1183], ["N", 0.3333, 1.0, 0.1183], ["N", 0.1667, 0.1667, 0.1183], ["N", 0.3333, 0.5, 0.1183], ["N", 0.5, 0.8333, 0.1183], ["N", 0.5, 0.3333, 0.1183], ["N", 0.6667, 0.6667, 0.1183], ["N", 0.8333, 1.0, 0.1183], ["N", 0.6667, 0.1667, 0.1183], ["N", 0.8333, 0.5, 0.1183], ["N", 0.0, 0.8333, 0.1183], ["N", 1.0, 0.3333, 0.1183], ["Ga", 0.1667, 0.6667, 0.158], ["Ga", 0.3333, 1.0, 0.158], ["Ga", 0.1667, 0.1667, 0.158], ["Ga", 0.3333, 0.5, 0.158], ["Ga", 0.5, 0.8333, 0.158], ["Ga", 0.5, 0.3333, 0.158], ["Ga", 0.6667, 0.6667, 0.158], ["Ga", 0.8333, 1.0, 0.158], ["Ga", 0.6667, 0.1667, 0.158], ["Ga", 0.8333, 0.5, 0.158], ["Ga", 0.0, 0.8333, 0.158], ["Ga", 1.0, 0.3333, 0.158], ["N", 0.0, 0.5, 0.171], ["N", 0.1667, 0.8333, 0.171], ["N", 0.0, 0.0, 0.171], ["N", 0.1667, 0.3333, 0.171], ["N", 0.3333, 0.6667, 0.171], ["N", 0.3333, 0.1667, 0.171], ["N", 0.5, 0.5, 0.171], ["N", 0.6667, 0.8333, 0.171], ["N", 0.5, 0.0, 0.171], ["N", 0.6667, 0.3333, 0.171], ["N", 0.8333, 0.6667, 0.171], ["N", 0.8333, 0.1667, 0.171], ["Ga", 0.0, 0.5, 0.2106], ["Ga", 0.1667, 0.8333, 0.2106], ["Ga", 0.0, 0.0, 0.2106], ["Ga", 0.1667, 0.3333, 0.2106], ["Ga", 0.3333, 0.6667, 0.2106], ["Ga", 0.3333, 0.1667, 0.2106], ["Ga", 0.5, 0.5, 0.2106], ["Ga", 0.6667, 0.8333, 0.2106], ["Ga", 0.5, 0.0, 0.2106], ["Ga", 0.6667, 0.3333, 0.2106], ["Ga", 0.8333, 0.6667, 0.2106], ["Ga", 0.8333, 0.1667, 0.2106], ["N", 0.1667, 0.6667, 0.2236], ["N", 0.3333, 1.0, 0.2236], ["N", 0.1667, 0.1667, 0.2236], ["N", 0.3333, 0.5, 0.2236], ["N", 0.5, 0.8333, 0.2236], ["N", 0.5, 0.3333, 0.2236], ["N", 0.6667, 0.6667, 0.2236], ["N", 0.8333, 1.0, 0.2236], ["N", 0.6667, 0.1667, 0.2236], ["N", 0.8333, 0.5, 0.2236], ["N", 0.0, 0.8333, 0.2236], ["N", 1.0, 0.3333, 0.2236], ["H", 0.3333, 1.0, 0.2443], ["H", 0.1667, 0.1667, 0.2443], ["H", 0.3333, 0.5, 0.2443], ["H", 0.5, 0.8333, 0.2443], ["H", 0.6667, 0.6667, 0.2443], ["H", 0.6667, 0.1667, 0.2443], ["H", 0.8333, 0.5, 0.2443], ["H", 0.0, 0.8333, 0.2443], ["H", 1.0, 0.3333, 0.2443], ["Sr", 0.6065, 0.4077, 0.6471], ["O", 0.3603, 0.5953, 0.6857], ["Sr", 0.0088, 0.8085, 0.9416], ["O", 0.3901, 0.3655, 0.8336], ["O", 0.154, 0.0891, 0.648], ["O", 0.9223, 0.5086, 0.7577], ["Sr", 0.9839, 0.6495, 0.6328], ["Sr", 0.8455, 0.6424, 0.7864], ["O", 0.0867, 0.4375, 0.8859], ["O", 0.5057, 0.0048, 0.9618], ["O", 0.7933, 0.9949, 0.912], ["O", 0.2057, 0.575, 0.7634], ["O", 0.0637, 0.0111, 0.8041], ["O", 0.9955, 0.0216, 0.9582], ["O", 0.5005, 0.6779, 0.7503], ["Al", 0.1825, 0.6191, 0.8933], ["O", 0.6358, 0.4392, 0.8002], ["O", 0.4055, 0.859, 0.7746], ["Sr", 0.617, 0.7434, 0.6981], ["O", 0.629, 0.6176, 0.8427], ["O", 0.9087, 0.1857, 0.8546], ["Al", 0.4506, 0.1766, 0.6964], ["O", 0.4033, 0.2944, 0.6795], ["O", 0.3678, 0.6912, 0.6078], ["O", 0.1145, 0.6474, 0.9222], ["Sr", 0.015, 0.0866, 0.8867], ["O", 0.0548, 0.0987, 0.7518], ["Al", 0.6622, 0.6713, 0.6176], ["Sr", 0.6023, 0.0485, 0.7476], ["Sr", 0.8482, 0.0216, 0.814], ["O", 0.5038, 0.4942, 0.9617], ["Al", 0.5738, 0.4427, 0.8323], ["Sr", 0.3166, 0.778, 0.6909], ["O", 0.6593, 0.3161, 0.6079], ["Sr", 0.3488, 0.772, 0.8394], ["Al", 0.1728, 0.128, 0.7786], ["O", 0.752, 0.9412, 0.747], ["O", 0.9983, 0.0314, 0.6033], ["Al", 0.1665, 0.8923, 0.8823], ["O", 0.1429, 0.7231, 0.869], ["O", 0.6244, 0.476, 0.9129], ["O", 0.3196, 0.1774, 0.6037], ["Al", 0.2995, 0.4169, 0.8125], ["Sr", 0.8767, 0.9287, 0.6442], ["O", 0.1104, 0.2307, 0.6886], ["O", 0.5318, 0.9989, 0.6035], ["O", 0.4092, 0.6181, 0.806], ["O", 0.892, 0.951, 0.6925], ["O", 0.9998, 0.4845, 0.6071], ["O", 0.7721, 0.6996, 0.7425], ["O", 0.6896, 0.8538, 0.9618], ["Al", 0.1041, 0.909, 0.8257], ["O", 0.3613, 0.6793, 0.8942], ["O", 0.1733, 0.84, 0.6088], ["O", 0.3035, 0.0802, 0.7714], ["O", 0.103, 0.5984, 0.7124], ["Sr", 0.7549, 0.711, 0.8846], ["O", 0.2904, 0.1395, 0.9641], ["Al", 0.2208, 0.1637, 0.6795], ["Sr", 0.8366, 0.4034, 0.7105], ["Sr", 0.6837, 0.0743, 0.8755], ["Sr", 0.8939, 0.3545, 0.9325], ["O", 0.8193, 0.6858, 0.6061], ["O", 0.5961, 0.3489, 0.8588], ["Sr", 0.3269, 0.5049, 0.6394], ["O", 0.6634, 0.3483, 0.9613], ["O", 0.672, 0.6775, 0.6526], ["Al", 0.6957, 0.4042, 0.8883], ["Sr", 0.358, 0.2145, 0.8724], ["Sr", 0.2099, 0.4402, 0.7184], ["O", 0.3365, 0.9935, 0.8948], ["O", 0.0147, 0.5102, 0.9674], ["O", 0.6597, 0.8265, 0.6064], ["O", 0.2636, 0.0457, 0.6977], ["O", 0.6066, 0.867, 0.8388], ["O", 0.2319, 0.8737, 0.8129], ["O", 0.1313, 0.7955, 0.7569], ["O", 0.5132, 0.8833, 0.6523], ["O", 0.8983, 0.2052, 0.7217], ["O", 0.8314, 0.453, 0.6629], ["Al", 0.0916, 0.6265, 0.7469], ["O", 0.8019, 0.6398, 0.9617], ["Al", 0.1647, 0.6542, 0.9555], ["Sr", 0.3661, 0.0332, 0.6307], ["O", 0.5414, 0.1401, 0.6703], ["Al", 0.5146, 0.848, 0.618], ["Al", 0.3817, 0.6859, 0.7726], ["O", 0.2662, 0.3148, 0.7826], ["Al", 0.9681, 0.6172, 0.8537], ["O", 0.1679, 0.3205, 0.9623], ["Al", 0.9242, 0.1233, 0.6929], ["Al", 0.8261, 0.0073, 0.9478], ["Al", 0.6818, 0.7706, 0.7586], ["Al", 0.6121, 0.0272, 0.6744], ["O", 0.319, 0.6491, 0.9622], ["Sr", 0.3332, 0.4743, 0.9287], ["O", 0.7974, 0.1097, 0.6676], ["O", 0.6921, 0.2578, 0.9022], ["Sr", 0.4966, 0.8356, 0.9342], ["O", 0.1637, 0.0033, 0.8558], ["O", 0.7063, 0.7776, 0.7941], ["Sr", 0.8302, 0.2879, 0.6315], ["O", 0.5532, 0.9382, 0.7051], ["Sr", 0.4907, 0.3328, 0.7633], ["Sr", 0.469, 0.15, 0.9347], ["Sr", 0.0129, 0.8906, 0.7261], ["Al", 0.162, 0.1574, 0.6157], ["Al", 0.2718, 0.9071, 0.7783], ["O", 0.8496, 0.5582, 0.8804], ["O", 0.5151, 0.5165, 0.6076], ["Al", 0.5893, 0.7182, 0.8214], ["O", 0.2146, 0.2157, 0.9148], ["O", 0.9576, 0.7414, 0.8328], ["Al", 0.9002, 0.1073, 0.7504], ["O", 0.8536, 0.1684, 0.7789], ["O", 0.169, 0.3176, 0.6084], ["O", 0.8407, 0.1591, 0.9618], ["O", 0.5616, 0.2378, 0.7247], ["O", 0.0068, 0.8641, 0.8964], ["Al", 0.1676, 0.1732, 0.9494], ["Sr", 0.9905, 0.402, 0.7919], ["Al", 0.0258, 0.3698, 0.8532], ["O", 0.9626, 0.4743, 0.8376], ["O", 0.1885, 0.8142, 0.9663], ["O", 0.151, 0.3983, 0.8279], ["Al", 0.6517, 0.4931, 0.949]]}, "definitions": "The barrier for holes is the channel's valence edge less the insulator's, and that for electrons is the insulator's conduction edge less the channel's. By our own rule, the glass's valence edge passes over one filled level for every 20 anions, which in oxides usually puts it 0.2 to 0.7 eV under the highest, and with nitrogen can put it further. Its conduction edge passes over up to as many empty levels that are spread over fewer than ten atoms.", "run_times": ["r²SCAN and HSE06 on the channel's crystal (4 atoms): 11 s on 16 vCPUs (Intel Xeon).", "melt, quench and vibrations of the glass with PET-MAD, 6 runs (108 atoms): 1,453 to 2,055 s each on 4 vCPUs (AMD EPYC).", "r²SCAN relaxation of the glass in the DFT code, 6 runs (108 atoms): 130 to 742 s each on 16 vCPUs (AMD EPYC).", "levels of the glass in the DFT code, once with HSE06 and twice with dielectric-dependent PBE0, 6 runs (108 atoms): 203 to 327 s each on 16 vCPUs (AMD EPYC).", "melt and quench of the insulator on the channel with PET-MAD, 10 runs (294 atoms): 889 to 1,935 s each on 16 vCPUs (AMD EPYC, Intel Xeon).", "r²SCAN relaxation of the stack in the DFT code, 10 runs (384 atoms): 499 to 1,219 s each on 16 vCPUs (AMD EPYC, Intel Xeon)."]}